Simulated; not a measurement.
{"step": "CH3Br* → CH3* + Br*", "face": "HfN(100)", "about": "Part of a network of reactions for the thermal atomic layer deposition of HfN on itself. The slab was cut from the crystal at rev-vdW-DF2's lattice (a = 4.529 Å), and is 6.9 Å thick, with its lowest 50% of atoms held and Hf and N outermost. In rev-vdW-DF2 it had the lowest surface energy of 6 endings with the film's own formula, of 6 low-index faces that aren't polar, each in its smallest cell. In rev-vdW-DF2's tests of this slab with Cl, CO and an adatom, a finer k-mesh than the energies' moved an energy of adsorption by up to 0.02 eV (1.1%), a wider cell (where the site was the same) by 0.01 eV (0.6%), and more held layers by 0.07 eV (3.0%), where the percentages are of those energies' mean size. Its low work function can bring the program's warning of density in the vacuum, but 7.5 Å more vacuum moved the energies of NH₃, NH₂ and Br by at most 0.001 eV (0.1% of their binding). Vibrations are taken on a rigid slab, so by the reduced mass the stretch of a bond to one of its N, other than H's, can be a quarter or more too low.", "method": "Plane-wave PAW DFT in our DFT code. rev-vdW-DF2 made the structures and vibrations, from starts that learned potentials proposed, and r²SCAN+rVV10, optB88-vdW and RPBE are single points on those structures. optB88-vdW is close kin to rev-vdW-DF2, so their agreement shows little, and RPBE has no dispersion, so it binds large fragments too weakly. A star marks what is adsorbed. Each fragment is alone in its cell on a clean face, where a film that grows is crowded and rough. Energies are electronic, with no zero-point energy unless they say so. The slab is Hf40N40, with its lowest 40 atoms held, in a cell of 1.03 nm² by 25 Å, with a dipole correction. Its k-mesh is 2×2 shifted for structures and 3×3 for energies, which are extrapolated from a Gaussian smearing of 0.2 eV. Each energy had a search for lower electronic states. rev-vdW-DF2's also tested for a magnet, and the other methods have spin only where it found one. Wavenumbers are with the slab held still, so by the reduced mass the stretch of a bond to one of its atoms is too low, by up to about half where that atom is much the lighter. Reactants and products are each at their lowest found, and apart, from runs that aren't among those timed here. Free molecules and solids were relaxed in rev-vdW-DF2 too, in cells and meshes of their own, and each method has one cutoff for them and the slab. Atoms count as bonded within 1.22 times the sum of their covalent radii plus 0.1 Å, and hollows of different stacking aren't told apart.", "search": "The learned potential PET-MAD began 18 scans and 40 guesses with the bonds half made, and refined the lowest, which it also tried at 24 other places. Another learned potential climbed from 32 copies of the lowest tops. DFT tried 2 of the lowest paths, and a lower one may exist. Moves between sites and conformers are taken to be faster than the step. One calculator jumped between all these structures, which is the likely cause of any warning on its trajectory's energy.", "known_errors": ["Against 15 barriers of small molecules on Ru, Rh, Ir and NiAl, derived from measurements (three are those of functionals that match molecular beams, one of them RPBE), the mean absolute error was 0.41 eV (46% of the mean size) in rev-vdW-DF2, 0.50 (55%) in r²SCAN+rVV10, 0.35 (39%) in optB88-vdW and 0.16 (18%) in RPBE. On average rev-vdW-DF2 put the 7 from the gas 0.56 eV (77%) too low, the 5 splittings on the surface 0.29 eV (31%) too low and the 3 recombinations 0.28 eV (22%) too high. In rev-vdW-DF2, 29 differences between them of over 0.2 eV (0.87 on average) were 58% off, and 86% had the right sign. So rev-vdW-DF2 missed our pass mark (0.2 eV and 25%, with differences under 50% off and 85% right in sign). RPBE met it. Trends between faces are barely tested. No measured case had a halogen, a precursor or a large ligand, or was on Mo or a silicide.", "A random 162 steps were searched again on PET-MAD alone, about three times as hard and from another seed. In rev-vdW-DF2 its top was over 0.1 eV lower (about 14% of a typical barrier) in 24, and that much higher in 11. Only 10 of the lower ones were converged saddles that lead to the products, and those were at most 0.5 eV lower.", "As a test of the program alone, VASP made r²SCAN+rVV10 single points on the same structures for 1099 steps of smaller fragments without spin. Its barriers differed from our DFT code's by a mean 0.004 eV (0.6% of their mean size), and by at most 0.03."], "outcome": "On the lowest proposed path DFT found no saddle, and its start relaxed straight to the products. The top is no stationary point: DFT relaxed it with its reacting coordinates held where PET-MAD's path was highest, and with springs on any other bond within the adsorbate that was about to part.", "top_above_the_free_molecule_eV": {"rev-vdW-DF2": -0.71, "r²SCAN+rVV10": -1.09, "optB88-vdW": -0.87, "RPBE": -0.16, "range": "0.93 eV, 131% of their mean size (0.38 eV without RPBE)", "signs": "agree"}, "rates": {"about": "By transition-state theory, at kT/h over the highest in free energy of the top and the two sides, with no tunnelling, diffusion or count of equivalent paths. Where two fragments meet, a constant is per site, and is to be multiplied by both coverages. The adsorbate's atoms vibrate harmonically on a rigid slab, with imaginary modes and those under 50 cm⁻¹ raised to that, which understates the entropy of what is loosely bound.", "°C": [200, 300, 400], "backward": {"rev-vdW-DF2_zero_point_change_to_the_top_eV": -0.01, "rev-vdW-DF2_prefactor_over_the_top_at_300_°C_per_s": "6.7e+12", "log10_rate_constant_per_s": {"rev-vdW-DF2": [-15.3, -10.3, -6.9], "r²SCAN+rVV10": [-18.0, -12.6, -8.8], "optB88-vdW": [-16.1, -11.0, -7.5], "RPBE": [-17.2, -12.0, -8.2], "range": [2.7, 2.3, 1.9], "range_without_RPBE": [2.7, 2.3, 1.9]}}}, "in_rev-vdW-DF2": {"apart": {"Br*": "Br to 1 Hf", "CH3*": "C to 1 Hf"}, "along_the_path": {"top": {"eV_against_the_top_on_the_structures_mesh": 0.0, "parting_C1–Br5_Å": 2.41, "bonded": "Br to 1 Hf"}, "after": {"eV_against_the_top_on_the_structures_mesh": -2.61, "parting_C1–Br5_Å": 3.8, "bonded": "C to 1 Hf; Br to 1 Hf"}}, "at_the_top": {"bonds_to_the_slab_Å": {"Br5–Hf(s)": [2.73]}, "own_bonds_Å": {"C1–H2": 1.09, "C1–H3": 1.09, "C1–H4": 1.09}, "bader_charge_e": -0.61, "bader_charges_e": {"C1": -0.14, "H2": 0.0, "H3": 0.0, "H4": 0.04, "Br5": -0.51}, "work_function_eV": {"clean": 2.87, "with_it": 3.43}, "d_band_centre_of_the_bonded_atoms_when_clean_eV": 1.44, "moment_of_the_cell_μB": 0.77, "largest_move_of_a_slab_atom_Å": 0.11, "wavenumbers_cm-1": "169i 40 42 59 106 118 154 512 616 772 1364 1365 2987 3152 3164", "structure_Å": "C1 0.00 0.00 3.02; H2 -0.84 -0.45 2.50; H3 0.94 0.14 2.49; H4 0.07 -0.18 4.10; Br5 -0.75 2.26 2.68; Hf(s) -0.67 2.00 -0.03"}}, "notes": ["CH3Br* has no energy, as it relaxed to CH3* + Br*.", "The top's structure and vibrations were found without spin. Its single point has spin, which lowers it by 0.05 eV in rev-vdW-DF2.", "No barrier was sought between the gas and its adsorbed state."], "run_times": ["a search for a fragment's poses with the learned potential PET-MAD (85 atoms): 168 s on 16 vCPUs (Intel Xeon).", "a search for a step's saddles with the learned potential PET-MAD (85 atoms): 820 s on 16 vCPUs (AMD EPYC).", "rev-vdW-DF2 search for a saddle and its ends in our DFT code, with the learned potential PET-MAD choosing the steps, 3 runs (85 atoms): 643 to 5,420 s each on 16 vCPUs (AMD EPYC, Intel Xeon).", "rev-vdW-DF2 relaxation of a slab in our DFT code (80 atoms): 41 s on 16 vCPUs (AMD EPYC).", "rev-vdW-DF2 single point on a slab in our DFT code, with a search for lower electronic states, 3 runs (80 to 85 atoms): 50 to 1,347 s each on 16 vCPUs (AMD EPYC, Intel Xeon).", "r²SCAN+rVV10 single point on a slab in our DFT code, with a search for lower electronic states, 2 runs (80 to 85 atoms): 185 to 1,175 s each on 16 vCPUs (AMD EPYC, Intel Xeon).", "optB88-vdW single point on a slab in our DFT code, with a search for lower electronic states, 2 runs (80 to 85 atoms): 68 to 597 s each on 16 vCPUs (AMD EPYC, Intel Xeon).", "RPBE single point on a slab in our DFT code, with a search for lower electronic states, 2 runs (80 to 85 atoms): 60 to 862 s each on 16 vCPUs (AMD EPYC, Intel Xeon).", "searches for saddles and their ends with a learned potential, and not DFT (85 atoms): 35 s on one shared H100.", "rev-vdW-DF2 force constants of an adsorbate by finite differences in our DFT code (85 atoms): 2,835 s on 16 vCPUs (Intel Xeon)."]}